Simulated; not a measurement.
{"formula": "Ti2CuAl", "space_group": "P4/mmm", "property": "orbital make-up of the electronic states", "method": {"name": "r²SCAN, with Löwdin's projections of the states", "program": "our DFT code", "known_error": "In our tests on 61 crystals, our DFT code and VASP agreed within 0.05 eV on a centre and 1 point on a share nine times in ten, but another choice of orbitals often changes a share by 10 to 60% of itself, and typically moves a centre by 0.1 eV, or by 0.3 for an early metal's d and 0.7 for a metal's p."}, "notes": ["Our DFT code projects the states on free atoms' orbitals, made orthogonal by Löwdin's method, and our own script averages over energy, so counts and shares are approximate.", "A shell's centre is the mean energy of the middle 80% of its filled states, over all its element's atoms, and its marks are the means around their 10% and 90% points. Its count includes its share of the bonds, so a formally empty shell has one too.", "Energies are from the Fermi level, and states are counted down to −12 eV, or −17 for Ti 3d and Al 3p. A shell may have gaps between its marks, so its centre is a mean and needn't be a level. Weight in a distant band can pull a mark far out, and the centre too.", "Densities of states are of both spins, and are converged to about 5%, except beside narrow peaks and in dips. Those at the Fermi level are averaged over about 0.1 eV, so beside a steep edge they take in its tail.", "The rest of the states lies in shells that aren't named, such as most elements' outer s, or in no orbital, as between the atoms. Most metals' empty p shells aren't projected on, so their neighbours' counts and shares take in part of that weight.", "The remaining notes are on the crystal's structure and ground state.", "r²SCAN can give a metal moments that are too large, or that the real one lacks, and can choose the wrong order."], "caution": "The crystal's structure or ground state is in some doubt; see the notes after the results.", "structure": {"cell": {"a": 3.88, "c": 4.025}, "sites": [["Ti", "2e", 0, 0.5, 0.5], ["Cu", "1a", 0, 0, 0], ["Al", "1c", 0.5, 0.5, 0]], "relaxed_in": "r²SCAN", "starting_structure": "a calculated one from the Alexandria database"}, "values": {"filled_shells": {"Ti 3d": {"electrons_per_atom": 3.0, "centre_eV": -1.61, "lower_mark_eV": -4.0, "upper_mark_eV": -0.4}, "Cu 3d": {"electrons_per_atom": 9.6, "centre_eV": -3.34, "lower_mark_eV": -3.9, "upper_mark_eV": -2.4}, "Al 3p": {"electrons_per_atom": 2.6, "centre_eV": -2.77, "lower_mark_eV": -5.5, "upper_mark_eV": -0.7}}, "states_at_the_fermi_level_per_eV_per_atom": 0.53, "mean_states_per_eV_per_atom_in_ranges_from_the_fermi_level": {"−1.5 to 0 eV": 0.82, "−0.3 to 0 eV": 0.57, "0 to 0.3 eV": 0.53, "0 to 1.5 eV": 0.75}, "shares_at_the_fermi_level_percent": {"Ti 3d": 71, "Al 3p": 12, "Cu 3d": 7, "the rest": 11}, "states_at_the_fermi_level_per_eV_per_atom_of_its_element": {"Ti 3d": 0.75, "Cu 3d": 0.14, "Al 3p": 0.26}}, "ground_state": {"method": "r²SCAN", "program": "our DFT code", "energy_above_hull_meV_per_atom": 38, "magnetic_order": "ferromagnetic", "kind_of_order_is_decided_in_this_method": false}, "notes_on_the_results": {"notes": ["Within 1.5 eV of the Fermi level the density of states, per eV and atom and averaged over about 0.1 eV, is highest (0.98) at −0.85 eV. Within 1.5 eV of the Fermi level it is lowest (0.53) at +0.15 eV.", "The remaining notes are on the crystal's structure and ground state.", "The magnetic order is undecided, since the lowest states are too close to rank with confidence."]}, "run_times": {"this_property": ["Our DFT code, r²SCAN single point with density of states (4 atoms, 9×9×9 k-mesh, 4,624-point k-mesh for the density of states, spin-polarised): 76 s on 4 vCPUs (Intel Xeon)."]}}